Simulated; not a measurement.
{"step": "Sc(CH3CH(CH2)CH3)I2* + H* → ScI2* + CH3CH(CH3)CH3*", "abbreviations": {"CH3CH(CH2)CH3": "isobutyl, C4H9"}, "face": "Al₃Sc(111)", "about": "Part of a network of reactions for the thermal atomic layer deposition of Al3Sc on itself. The slab was cut from the crystal at rev-vdW-DF2's lattice (a = 4.094 Å), and is 7.3 Å thick, with its lowest 50% of atoms held and Al and Sc outermost. In rev-vdW-DF2 it had the lowest surface energy of 9 endings of 5 low-index faces that aren't polar, each in its smallest cell, at chemical potentials midway between those of the film's equilibria with its two neighbouring solids. In rev-vdW-DF2's tests of this slab with Cl, CO and an adatom, a finer k-mesh than the energies' moved an energy of adsorption by up to 0.03 eV (2.3%), a wider cell (where the site was the same) by 0.04 eV (2.8%), and more held layers by 0.11 eV (7.6%), where the percentages are of those energies' mean size.", "method": "Plane-wave PAW DFT in our DFT code. rev-vdW-DF2 made the structures and vibrations, from starts that learned potentials proposed, and r²SCAN+rVV10, optB88-vdW and RPBE are single points on those structures. optB88-vdW is close kin to rev-vdW-DF2, so their agreement shows little, and RPBE has no dispersion, so it binds large fragments too weakly. A star marks what is adsorbed. Each fragment is alone in its cell on a clean face, where a film that grows is crowded and rough. Energies are electronic, with no zero-point energy unless they say so. The slab is Al48Sc16, with its lowest 32 atoms held, in a cell of 1.16 nm² by 27.5 Å, with a dipole correction. Its k-mesh is 2×2 shifted for structures and 3×3 shifted for energies, which are extrapolated from a Gaussian smearing of 0.2 eV. Each energy had a search for lower electronic states. rev-vdW-DF2's also tested for a magnet, and the other methods have spin only where it found one. Wavenumbers are with the slab held still, so by the reduced mass the stretch of a bond to one of its atoms is too low, by up to about half where that atom is much the lighter. Reactants and products are each at their lowest found, and apart, from runs that aren't among those timed here. Atoms count as bonded within 1.22 times the sum of their covalent radii plus 0.1 Å, and hollows of different stacking aren't told apart.", "search": "The learned potential PET-MAD began 18 scans and 40 guesses with the bonds half made, and refined the lowest, which it also tried at 24 other places. Another learned potential climbed from 32 copies of the lowest tops. DFT tried 3 of the lowest paths, and a lower one may exist. Moves between sites and conformers are taken to be faster than the step. One calculator jumped between all these structures, which is the likely cause of any warning on its trajectory's energy.", "known_errors": ["Against 15 barriers of small molecules on Ru, Rh, Ir and NiAl, derived from measurements (three are those of functionals that match molecular beams, one of them RPBE), the mean absolute error was 0.41 eV (46% of the mean size) in rev-vdW-DF2, 0.50 (55%) in r²SCAN+rVV10, 0.35 (39%) in optB88-vdW and 0.16 (18%) in RPBE. On average rev-vdW-DF2 put the 7 from the gas 0.56 eV (77%) too low, the 5 splittings on the surface 0.29 eV (31%) too low and the 3 recombinations 0.28 eV (22%) too high. In rev-vdW-DF2, 29 differences between them of over 0.2 eV (0.87 on average) were 58% off, and 86% had the right sign. So rev-vdW-DF2 missed our pass mark (0.2 eV and 25%, with differences under 50% off and 85% right in sign). RPBE met it. Trends between faces are barely tested. No measured case had a halogen, a precursor or a large ligand, or was on Mo or a silicide.", "In all 26 whole reactions that were checked against tabulated enthalpies (of metal halides, carbonyls and RuO₄), all four methods put the way from the gaseous precursor to the film too far uphill, by a mean 1.6 to 1.9 eV a molecule (47% to 57% of the mean size). Their spread doesn't show this error, and how it's shared among the steps is unknown.", "A random 162 steps were searched again on PET-MAD alone, about three times as hard and from another seed. In rev-vdW-DF2 its top was over 0.1 eV lower (about 14% of a typical barrier) in 24, and that much higher in 11. Only 10 of the lower ones were converged saddles that lead to the products, and those were at most 0.5 eV lower.", "As a test of the program alone, VASP made r²SCAN+rVV10 single points on the same structures for 1099 steps of smaller fragments without spin. Its barriers differed from our DFT code's by a mean 0.004 eV (0.6% of their mean size), and by at most 0.03."], "outcome": "The top is a saddle that was converged on DFT's forces, with a negative curvature along its mode. DFT relaxations from its two sides gave the structures before and after it. Those could stop at 0.05 eV/Å, so either may be a shelf and no true minimum. It's the highest point of a path of several stages, not all of which DFT followed.", "top_above_the_reactants_eV": {"rev-vdW-DF2": 0.77, "r²SCAN+rVV10": 0.84, "optB88-vdW": 0.83, "RPBE": 0.71, "range": "0.13 eV, 17% of their mean size (0.07 eV without RPBE)"}, "reaction_energy_eV": {"rev-vdW-DF2": 0.09, "r²SCAN+rVV10": 0.15, "optB88-vdW": 0.11, "RPBE": -0.31, "range": "0.46 eV, 279% of their mean size (0.06 eV without RPBE)", "signs": "differ, but only by RPBE's"}, "rates": {"about": "By transition-state theory, at kT/h over the highest in free energy of the top and the two sides, with no tunnelling, diffusion or count of equivalent paths. Where two fragments meet, a constant is per site, and is to be multiplied by both coverages. The adsorbate's atoms vibrate harmonically on a rigid slab, with imaginary modes and those under 50 cm⁻¹ raised to that, which understates the entropy of what is loosely bound.", "°C": [200, 300, 400], "forward": {"rev-vdW-DF2_zero_point_change_to_the_top_eV": -0.01, "rev-vdW-DF2_prefactor_over_the_top_at_300_°C_per_s": "1.4e+13", "log10_rate_constant_per_s": {"rev-vdW-DF2": [5.0, 6.5, 7.5], "r²SCAN+rVV10": [4.3, 5.9, 7.0], "optB88-vdW": [4.4, 6.0, 7.1], "RPBE": [5.6, 7.0, 7.9], "range": [1.3, 1.1, 0.9], "range_without_RPBE": [0.7, 0.6, 0.5]}}, "backward": {"rev-vdW-DF2_zero_point_change_to_the_top_eV": -0.17, "rev-vdW-DF2_prefactor_over_the_top_at_300_°C_per_s": "5.9e+11", "log10_rate_constant_per_s": {"rev-vdW-DF2": [6.3, 7.3, 8.0], "r²SCAN+rVV10": [6.3, 7.3, 8.0], "optB88-vdW": [6.0, 7.0, 7.7], "RPBE": [2.7, 4.3, 5.4], "range": [3.6, 3.0, 2.6], "range_without_RPBE": [0.3, 0.3, 0.3]}}}, "in_rev-vdW-DF2": {"apart": {"Sc(CH3CH(CH2)CH3)I2*": "Sc to 3 Al and 1 Sc; C to 1 Sc; H to 1 Sc; I to 1 Sc (×2)", "H*": "H to 2 Al and 1 Sc", "ScI2*": "Sc to 3 Al; I to 1 Sc (×2)", "CH3CH(CH3)CH3*": "no bond to the slab"}, "along_the_path": {"before": {"eV_against_the_top_on_the_structures_mesh": -0.51, "parting_Sc1–C2_Å": 2.27, "forming_C2–H17_Å": 2.58, "bonded": "Sc to 3 Al and 1 Sc; C to 1 Sc; I to 1 Sc (×2); H to 1 Al and 1 Sc"}, "top": {"eV_against_the_top_on_the_structures_mesh": 0.0, "parting_Sc1–C2_Å": 2.28, "forming_C2–H17_Å": 1.66, "bonded": "Sc to 3 Al; I to 1 Sc (×2); H to 1 Al and 1 Sc"}, "after": {"eV_against_the_top_on_the_structures_mesh": -0.84, "parting_Sc1–C2_Å": 2.57, "forming_C2–H17_Å": 1.12, "bonded": "Sc to 3 Al; I to 1 Sc (×2)"}}, "at_the_top": {"bonds_to_the_slab_Å": {"Sc1–Al(s)": [2.82, 2.88, 2.92], "I15–Sc(s)": [3.01], "I16–Sc(s)": [2.98], "H17–Al(s)": [2.01], "H17–Sc(s)": [2.16]}, "own_bonds_Å": {"Sc1–C2": 2.28, "C2–C5": 1.53, "C5–C7": 1.53, "C5–C11": 1.53, "Sc1–I15": 2.88, "Sc1–I16": 2.9, "Sc1–H17": 1.98}, "bader_charge_e": -0.65, "bader_charges_e": {"Sc1": 1.46, "C2": -0.33, "C5": 0.06, "C7": 0.03, "C11": 0.02, "I15": -0.65, "I16": -0.64}, "work_function_eV": {"clean": 4.43, "with_it": 4.1}, "d_band_centre_of_the_bonded_atoms_when_clean_eV": 1.95, "largest_move_of_a_slab_atom_Å": 0.24, "wavenumbers_cm-1": "980i 19 23 34 41 57 66 75 76 82 99 134 163 203 223 230 245 311 370 400 463 641 792 822 896 925 942 959 1007 1120 1152 1177 1259 1335 1349 1357 1372 1386 1425 1435 1446 1450 2713 2829 2880 2929 2934 2988 3002 3010 3012", "structure_Å": "Sc1 0.00 0.00 2.10; C2 1.87 1.13 2.76; H3 1.13 1.93 2.95; H4 2.82 1.64 2.49; C5 2.08 0.24 3.98; H6 1.14 -0.34 4.20; C7 2.36 1.08 5.24; H8 1.55 1.80 5.42; H9 3.29 1.65 5.11; H10 2.46 0.44 6.13; C11 3.19 -0.80 3.75; H12 2.96 -1.46 2.90; H13 3.33 -1.43 4.64; H14 4.14 -0.29 3.53; I15 -2.36 1.41 2.95; I16 -0.35 -2.76 2.91; H17 1.83 0.22 1.37; Al(s) -0.17 1.69 -0.24; Al(s) 1.35 -0.93 -0.20; Al(s) -1.56 -0.85 -0.22; Sc(s) -3.02 1.61 0.02; Sc(s) -0.16 -3.35 0.00; Sc(s) 2.69 1.58 -0.07"}}, "run_times": ["a search for a fragment's poses with the learned potential PET-MAD (80 atoms): 658 s on 16 vCPUs (AMD EPYC).", "a search for a step's saddles with the learned potential PET-MAD (81 atoms): 2,394 s on 16 vCPUs (Intel Xeon).", "rev-vdW-DF2 search for a saddle and its ends in our DFT code, with the learned potential PET-MAD choosing the steps, 2 runs (81 atoms): 730 to 1,661 s each on 16 vCPUs (AMD EPYC, Intel Xeon).", "rev-vdW-DF2 relaxation of a slab in our DFT code (64 atoms): 17 s on 16 vCPUs (AMD EPYC).", "rev-vdW-DF2 single point on a slab in our DFT code, with a search for lower electronic states, 3 runs (64 to 81 atoms): 16 to 158 s each on 16 vCPUs (AMD EPYC).", "r²SCAN+rVV10 single point on a slab in our DFT code, with a search for lower electronic states, 2 runs (64 to 81 atoms): 87 to 197 s each on 16 vCPUs (AMD EPYC, Intel Xeon).", "optB88-vdW single point on a slab in our DFT code, with a search for lower electronic states, 2 runs (64 to 81 atoms): 23 to 76 s each on 16 vCPUs (AMD EPYC, Intel Xeon).", "RPBE single point on a slab in our DFT code, with a search for lower electronic states, 2 runs (64 to 81 atoms): 19 to 41 s each on 16 vCPUs (AMD EPYC, Intel Xeon).", "searches for saddles and their ends with a learned potential, and not DFT (81 atoms): 26 s on one shared H100.", "rev-vdW-DF2 force constants of an adsorbate by finite differences in our DFT code, 3 runs (81 atoms): 481 to 1,758 s each on 16 vCPUs (Intel Xeon)."]}